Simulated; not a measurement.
{"fragment": "Ru(CH3)Cl3", "formula": "RuCH3Cl3", "face": "RuAl(110)", "about": "Part of a network of reactions for the thermal atomic layer deposition of RuAl on itself. The slab was cut from the crystal at rev-vdW-DF2's lattice (a = 2.993 Å), and is 6.3 Å thick, with its lowest 50% of atoms held and Al and Ru outermost. In rev-vdW-DF2 its surface energy is 42% above that of the lowest face that was tried, (100), at chemical potentials midway between those of the film's equilibria with its two neighbouring solids. In rev-vdW-DF2's tests of this slab with Cl, CO and an adatom, a finer k-mesh than the energies' moved an energy of adsorption by up to 0.007 eV (0.4%), a wider cell (where the site was the same) by 0.01 eV (0.6%), and more held layers by 0.05 eV (2.7%), where the percentages are of those energies' mean size. The clean slab has no moment in rev-vdW-DF2, but r²SCAN+rVV10 has a magnetic state that is 1 meV an atom lower, which isn't used.", "method": "Plane-wave PAW DFT. rev-vdW-DF2 made the structures and vibrations, from starts that learned potentials proposed, and r²SCAN+rVV10, optB88-vdW and RPBE are single points on those structures. optB88-vdW is close kin to rev-vdW-DF2, so their agreement shows little, and RPBE has no dispersion, so it binds large fragments too weakly. A star marks what is adsorbed. Each fragment is alone in its cell on a clean face, where a film that grows is crowded and rough. Energies are electronic, with no zero-point energy unless they say so. The slab is Al32Ru32, with its lowest 32 atoms held, in a cell of 1.01 nm² by 22.5 Å, with a dipole correction. Its k-mesh is 2×2 shifted for structures and 3×3 for energies, which are extrapolated from a Gaussian smearing of 0.2 eV. Each energy had a search for lower electronic states. rev-vdW-DF2's also tested for a magnet, and the other methods have spin only where it found one. Free molecules and solids were relaxed in rev-vdW-DF2 too, in cells and meshes of their own, and each method has one cutoff for them and the slab. Atoms count as bonded within 1.22 times the sum of their covalent radii plus 0.1 Å, and hollows of different stacking aren't told apart. Wavenumbers are with the slab held still, so by the reduced mass the stretch of a bond to one of its atoms is too low, by up to about half where that atom is much the lighter.", "search": "The learned potential PET-MAD relaxed 112 starts, which were made by docking it at random sites. It then tried 96 changes to the lowest. Another learned potential relaxed 144 more starts. DFT relaxed 5 of the proposed structures.", "known_errors": ["Against 9 binding energies of H, O and small molecules on Ru, Rh and Ir, derived from measurements, the mean absolute error was 0.33 eV (29% of the mean size) in rev-vdW-DF2, 0.49 (43%) in r²SCAN+rVV10, 0.33 (29%) in optB88-vdW and 0.29 (25%) in RPBE. In rev-vdW-DF2, all of them were too strong. RPBE's error is mostly that of NH₃ and two alkanes, which it binds too weakly or not at all. In rev-vdW-DF2, 7 differences between them of over 0.2 eV (0.61 on average) were 25% off, and 100% had the right sign. So rev-vdW-DF2 missed our pass mark (0.2 eV and 25%, with differences under 50% off and 85% right in sign). Trends between faces are barely tested. No measured case had a halogen, a precursor or a large ligand, or was on Mo or a compound.", "In all 26 whole reactions that were checked against tabulated enthalpies (of metal halides, carbonyls and RuO₄), all four methods put the way from the gaseous precursor to the film too far uphill, by a mean 1.6 to 1.9 eV a molecule (47% to 57% of the mean size). Their spread doesn't show this error, and how it's shared among the steps is unknown.", "A random 75 early fragments were searched again, about three times as hard and from another seed. In rev-vdW-DF2 that found a state over 0.1 eV lower (3% of a mean formation energy) in 6 of them, by at most 0.8 eV. The larger ones among them had had about 50 to 65 starts on PET-MAD, where later ones have 112."], "first_starts_that_became_something_else_on_PET-MAD": {"Ru(CH3)Cl2* + Cl*": 8, "Ru(CH3)Cl* + 2 Cl*": 1}, "formation_energy_eV": {"reaction": "Ru(solid) + CH4(g) + 3 HCl(g) → Ru(CH3)Cl3* + 2 H2(g)", "rev-vdW-DF2": -2.44, "r²SCAN+rVV10": -2.85, "optB88-vdW": -2.59, "RPBE": -0.74, "range": "2.11 eV, 98% of their mean size (0.41 eV without RPBE)", "signs": "agree"}, "in_rev-vdW-DF2": {"bonded": "Ru to 1 Al and 2 Ru; C to 1 Ru; H to 1 Ru; Cl to 1 Ru (×3)", "bonds_to_the_slab_Å": {"Ru1–Al(s)": [2.31], "Ru1–Ru(s)": [2.84, 3.01], "C2–Ru(s)": [2.31], "H4–Ru(s)": [1.79], "Cl6–Ru(s)": [2.44], "Cl7–Ru(s)": [2.37], "Cl8–Ru(s)": [2.41]}, "own_bonds_Å": {"Ru1–C2": 2.07, "C2–H3": 1.1, "C2–H4": 1.21, "C2–H5": 1.1, "Ru1–Cl6": 2.38, "Ru1–Cl7": 2.35, "Ru1–Cl8": 2.46}, "bader_charge_e": -1.42, "bader_charges_e": {"Ru1": 0.2, "C2": -0.28, "H3": 0.04, "H4": -0.04, "H5": 0.03, "Cl6": -0.47, "Cl7": -0.43, "Cl8": -0.48}, "work_function_eV": {"clean": 4.91, "with_it": 5.1}, "d_band_centre_of_the_bonded_atoms_when_clean_eV": -0.83, "largest_move_of_a_slab_atom_Å": 0.32, "wavenumbers_cm-1": "47 59 71 134 149 191 193 205 214 229 241 247 270 296 303 521 754 876 1150 1351 1565 1857 2939 3010", "poses_and_their_eV_above_it_on_the_structures_mesh": [["Ru to 1 Al and 2 Ru; C to 1 Ru; H to 1 Ru; Cl to 1 Ru (×3)", 0.0], ["Ru to 2 Al and 2 Ru; C to 1 Ru; H to 1 Ru; Cl to 2 Ru; Cl to 1 Al and 1 Ru (×2)", 0.38], ["Ru to 2 Al and 2 Ru; Cl to 1 Ru (×2); Cl to 1 Al and 1 Ru", 0.41]], "structure_Å": "Ru1 0.00 0.00 1.96; C2 1.99 0.26 2.49; H3 2.23 -0.55 3.20; H4 2.99 0.18 1.82; H5 2.14 1.24 2.97; Cl6 -0.40 2.30 2.42; Cl7 0.30 -2.27 2.52; Cl8 -2.40 -0.32 2.44; Al(s) -0.35 0.07 -0.32; Ru(s) 2.22 0.14 0.20; Ru(s) 0.48 -2.36 0.16; Ru(s) -1.13 2.53 0.11; Ru(s) -2.93 0.03 0.12"}, "run_times": ["a search for a fragment's poses with the learned potential PET-MAD (72 atoms): 375 s on 16 vCPUs (AMD EPYC).", "relaxations with a learned potential, and not DFT (72 atoms): 25 s on one shared H100.", "rev-vdW-DF2 relaxation of a slab, 6 runs (64 to 72 atoms): 22 to 253 s each on 16 vCPUs (AMD EPYC, Intel Xeon).", "rev-vdW-DF2 single point on a slab, with a search for lower electronic states, 3 runs (64 to 72 atoms): 40 to 566 s each on 16 vCPUs (AMD EPYC, Intel Xeon).", "r²SCAN+rVV10 single point on a slab, with a search for lower electronic states, 2 runs (64 to 72 atoms): 60 to 164 s each on 16 vCPUs (AMD EPYC, Intel Xeon).", "optB88-vdW single point on a slab, with a search for lower electronic states, 2 runs (64 to 72 atoms): 54 to 61 s each on 16 vCPUs (Intel Xeon).", "RPBE single point on a slab, with a search for lower electronic states, 2 runs (64 to 72 atoms): 22 to 33 s each on 16 vCPUs (Intel Xeon).", "rev-vdW-DF2 force constants of an adsorbate by finite differences in the DFT code, 2 runs (72 atoms): 508 to 592 s each on 16 vCPUs (AMD EPYC, Intel Xeon)."]}